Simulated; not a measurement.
{"step": "Ru(Me-amd)2(CO)2* → Ru(Me-amd)2(CO)* + CO*", "covered_by": "NH*, 10 in the cell, or 5.9 a nm²", "abbreviations": {"Me-amd": "N,N'-dimethylacetamidinate, C4H9N2"}, "face": "Ru(10-15)", "about": "Part of a network of reactions for the thermal atomic layer deposition of Ru on itself. The slab was cut from the crystal at rev-vdW-DF2's lattice (a = 2.711, c = 4.276 Å), and is 7.2 Å thick, with its lowest 50% of atoms held. It has narrow (0001) terraces, between steps of both close-packed sorts. In rev-vdW-DF2's tests of this slab with Cl, CO and an adatom, a finer k-mesh than the energies' moved an energy of adsorption by up to 0.01 eV (0.6%), a wider cell (where the site was the same) by 0.01 eV (0.6%), and more held layers by 0.13 eV (7.0%), where the percentages are of those energies' mean size.", "method": "Plane-wave PAW DFT in our DFT code. rev-vdW-DF2 made the structures and vibrations, from starts that learned potentials proposed, and r²SCAN+rVV10, optB88-vdW and RPBE are single points on those structures. optB88-vdW is close kin to rev-vdW-DF2, so their agreement shows little. RPBE has no dispersion, so it binds large fragments too weakly, to the slab and to each other. A star marks what is adsorbed. Energies are electronic, with no zero-point energy unless they say so. PET-MAD ran with D3 dispersion. The slab is Ru100, with its lowest 50 atoms held, in a cell of 1.69 nm² by 25 Å, with a dipole correction. Its k-mesh is 2×2 shifted for structures and 2×2 shifted for energies, which are extrapolated from a Gaussian smearing of 0.2 eV. Each energy had a search for lower electronic states. rev-vdW-DF2's also tested for a magnet, and the other methods have spin only where it found one. In a bond or a structure the slab's atoms are marked (s) and the layer's (l), and z is from the slab's highest atom under the layer alone. Atoms count as bonded within 1.22 times the sum of their covalent radii plus 0.1 Å, and hollows of different stacking aren't told apart. Wavenumbers are with the slab held still, so by the reduced mass the stretch of a bond to one of its atoms is too low, by up to about half where that atom is much the lighter. The layer is held still too, so the stretch of a heavy atom's bond to one of its light atoms can be several times too low. The layer's copies are spectators, and whatever the equation names is added to them. Every structure has that same count, which stay whole on the slab but are arranged anew, and its energy is taken against the layer alone, as its own search arranged it, which needn't be the lowest way. What is added can squeeze the spectators into the rest of a small cell, which can cost more than on a wide face at this coverage. Only a metal atom that is added, bare or in a complex, may bond to spectators, and not if one of its ligands is their like. Any other bond to one counts as another species, and so as another step. Whether such a layer would form, or last at a process's temperature, isn't tested here. Each reactant and product is at its lowest found, in a cell of its own with the whole layer. But Ru(Me-amd)2(CO)2* was sought by landing the free molecule, so a lower form may lie behind a barrier. A path may pass through such a form, and the values still count from the given one.", "the_layer_alone_in_rev-vdW-DF2": {"copies_by_their_bonds": {"N to 3 Ru": 8, "N to 4 Ru": 2}}, "search": "The learned potential PET-MAD began 18 scans and 40 guesses with the bonds half made, tried tops in 128 further arrangements of the spectators, and refined the lowest. DFT tried 2 of its lowest paths, and a lower one may exist. Moves between sites, of the spectators too, are taken to be faster than the step.", "known_errors": ["Against 15 barriers of small molecules on Ru, Rh, Ir and NiAl, derived from measurements (three are those of functionals that match molecular beams, one of them RPBE), the mean absolute error was 0.41 eV (46% of the mean size) in rev-vdW-DF2, 0.50 (55%) in r²SCAN+rVV10, 0.35 (39%) in optB88-vdW and 0.16 (18%) in RPBE. On average rev-vdW-DF2 put the 7 from the gas 0.56 eV (77%) too low, the 5 splittings on the surface 0.29 eV (31%) too low and the 3 recombinations 0.28 eV (22%) too high. In rev-vdW-DF2, 29 differences between them of over 0.2 eV (0.87 on average) were 58% off, and 86% had the right sign. So rev-vdW-DF2 missed our pass mark (0.2 eV and 25%, with differences under 50% off and 85% right in sign). RPBE met it. Trends between faces are barely tested. No measured case had a halogen, a precursor or a large ligand, or was on Mo or a silicide.", "In all 26 whole reactions that were checked against tabulated enthalpies (of metal halides, carbonyls and RuO₄), all four methods put the way from the gaseous precursor to the film too far uphill, by a mean 1.6 to 1.9 eV a molecule (47% to 57% of the mean size). Their spread doesn't show this error, and how it's shared among the steps is unknown.", "That check is of clean faces. Among spectators only two values were checked, water's binding among O on Ru and CO's barrier to burning among O on Rh (with 0.44 of a layer, against the measured 0.5), and the mean absolute error was 0.18 eV (20% of the mean size) in rev-vdW-DF2, 0.33 (37%) in r²SCAN+rVV10, 0.18 (21%) in optB88-vdW and 0.27 (30%) in RPBE. These are too few for a pass.", "A lower arrangement may exist. A fragment that is no step's reactant has seldom had such a start.", "Of 161 random states and tops on covered faces, a search twice as long from another seed found one lower by over 0.1 eV for 29 (18%), by 1.12 eV at most, and only a higher one for 25. It found one for 1 of the 2 that had none.", "In 14 random cases with no spin in the narrower cells, VASP's r²SCAN+rVV10 gave the saddles' heights over their two ends within 0.008 eV of this program's on average (1.0% of their mean size), and 0.04 eV at worst."], "outcome": "The top is a saddle that was converged on DFT's forces, with a negative curvature along its mode. DFT relaxations from its two sides gave the structures before and after it. Those could stop at 0.05 eV/Å, so either may be a shelf and no true minimum.", "top_above_the_reactants_eV": {"covered": {"rev-vdW-DF2": 0.34, "r²SCAN+rVV10": 0.37, "optB88-vdW": 0.35, "RPBE": 0.35, "range": "0.03 eV, 9% of their mean size (0.03 eV without RPBE)"}, "clean": {"rev-vdW-DF2": 0.45, "r²SCAN+rVV10": 0.54, "optB88-vdW": 0.48, "RPBE": 0.49}}, "top_above_the_free_molecule_eV": {"covered": {"rev-vdW-DF2": -2.55, "r²SCAN+rVV10": -3.23, "optB88-vdW": -2.49, "RPBE": 1.66, "range": "4.89 eV, 197% of their mean size (0.74 eV without RPBE)", "signs": "differ, but only by RPBE's"}, "clean": {"rev-vdW-DF2": -5.22, "r²SCAN+rVV10": -5.89, "optB88-vdW": -5.06, "RPBE": -1.39}}, "rise_of_the_top_from_the_clean_face_eV": {"rev-vdW-DF2": 2.67, "r²SCAN+rVV10": 2.66, "optB88-vdW": 2.57, "RPBE": 3.05, "range": "0.48 eV, 18% of their mean size (0.10 eV without RPBE)", "signs": "agree"}, "rates": {"about": "By transition-state theory, at kT/h over the highest in free energy of the top and the two sides, with no tunnelling, diffusion or count of equivalent paths. Where two fragments meet, a constant is per site, and is to be multiplied by both coverages. The adsorbate's atoms vibrate harmonically on a rigid slab, with imaginary modes and those under 50 cm⁻¹ raised to that, which understates the entropy of what is loosely bound. They leave out the layer's own vibrations and the entropy of its arrangements. The products apart have no energy here, so no rise to them is counted.", "°C": [200, 300, 400], "forward": {"rev-vdW-DF2_zero_point_change_to_the_top_eV": 0.0, "rev-vdW-DF2_prefactor_over_the_top_at_300_°C_per_s": "5.7e+12", "log10_rate_constant_per_s": {"rev-vdW-DF2": [9.2, 9.8, 10.3], "r²SCAN+rVV10": [8.8, 9.5, 10.0], "optB88-vdW": [9.1, 9.7, 10.2], "RPBE": [9.0, 9.7, 10.2], "range": [0.4, 0.3, 0.3], "range_without_RPBE": [0.4, 0.3, 0.3]}}, "from_the_gas": {"about": "Of an ideal gas that is trapped at every collision, and then either leaves or takes this step, on 15 sites a nm². It assumes a free way to where the path begins, which may be a ready hole in the layer, so the real chance may be orders of magnitude lower.", "collisions_per_site_and_s_at_10_Pa": [4500.0, 4100.0, 3700.0], "log10_chance_per_collision_if_the_way_in_is_free": {"rev-vdW-DF2": [0.0, 0.0, 0.0], "r²SCAN+rVV10": [0.0, 0.0, 0.0], "optB88-vdW": [0.0, 0.0, 0.0], "RPBE": [-31.1, -28.0, -25.8], "range": [31.1, 28.0, 25.8], "range_without_RPBE": [0.0, 0.0, 0.0]}}}, "in_rev-vdW-DF2": {"apart": {"Ru(Me-amd)2(CO)2*": "Ru to 2 Ru; N to 1 Ru (×3); C to 1 Ru (×3); N to 2 Ru; O to 1 Ru"}, "along_the_path": {"before": {"eV_against_the_top_on_the_structures_mesh": -0.34, "parting_Ru1–C32_Å": 1.95, "bonded": "Ru to 2 Ru; N to 1 Ru (×3); C to 1 Ru (×3); N to 2 Ru; O to 1 Ru"}, "top": {"eV_against_the_top_on_the_structures_mesh": 0.0, "parting_Ru1–C32_Å": 2.55, "bonded": "Ru to 5 Ru; N to 1 Ru (×3); C to 1 Ru (×2); N to 2 Ru; C to 2 Ru"}, "after": {"eV_against_the_top_on_the_structures_mesh": -0.38, "parting_Ru1–C32_Å": 3.67, "bonded": "Ru to 5 Ru; N to 1 Ru (×3); C to 1 Ru (×2); N to 2 Ru; C to 2 Ru"}}, "at_the_top": {"bonds_to_the_slab_Å": {"Ru1–Ru(s)": [2.85, 2.88, 3.02, 3.04, 3.15], "N6–Ru(s)": [2.06], "C7–Ru(s)": [2.12], "N12–Ru(s)": [2.08], "N21–Ru(s)": [2.12], "C22–Ru(s)": [2.17], "N27–Ru(s)": [2.06, 2.28], "C32–Ru(s)": [1.92, 2.48]}, "own_bonds_Å": {"Ru1–N6": 2.16, "C2–N6": 1.46, "N6–C7": 1.4, "C7–C8": 1.5, "Ru1–N12": 2.12, "C7–N12": 1.45, "N12–C13": 1.47, "Ru1–N21": 2.2, "C17–N21": 1.47, "N21–C22": 1.45, "C22–C23": 1.52, "C22–N27": 1.39, "N27–C28": 1.47, "C32–O33": 1.19, "Ru1–C34": 1.83, "C34–O35": 1.17}, "bader_charge_e": -1.16, "bader_charges_e": {"Ru1": 0.8, "C2": 0.34, "N6": -1.01, "C7": 0.55, "C8": 0.03, "N12": -0.95, "C13": 0.33, "C17": 0.29, "N21": -0.93, "C22": 0.59, "C23": 0.02, "N27": -1.03, "C28": 0.32, "C32": 0.69, "O33": -1.14, "C34": 0.88, "O35": -1.14}, "work_function_eV": {"the_layer_alone": 3.76, "with_it": 3.42}, "wavenumbers_cm-1": "205i 52 76 91 97 113 120 130 140 155 161 174 181 192 205 217 236 259 264 267 271 279 289 309 315 323 361 364 371 376 378 404 418 434 452 471 490 507 510 521 525 545 559 579 636 727 736 878 915 995 1002 1008 1016 1048 1064 1069 1075 1079 1082 1090 1097 1117 1121 1176 1197 1284 1299 1341 1343 1355 1375 1386 1388 1390 1408 1411 1419 1422 1424 1431 1434 1442 1443 1452 1465 1751 1890 2717 2891 2899 2906 2909 2914 2934 2963 2968 2980 2988 2992 3007 3017 3021 3024 3056 3061", "to_the_nearest_spectators_Å": ["H29–H(l) 2.09", "O33–H(l) 2.29", "C28–H(l) 2.40"], "structure_Å": "Ru1 0.00 0.00 1.29; C2 -0.18 3.04 2.61; H3 0.52 3.85 2.87; H4 -0.57 2.58 3.53; H5 -1.03 3.48 2.06; N6 0.49 2.04 1.78; C7 1.85 1.76 1.99; C8 2.76 2.59 2.84; H9 2.65 3.65 2.57; H10 3.81 2.32 2.63; H11 2.57 2.47 3.92; N12 1.97 0.31 1.99; C13 2.51 -0.25 3.24; H14 2.63 -1.33 3.15; H15 3.49 0.19 3.49; H16 1.82 -0.04 4.08; C17 1.20 -2.79 1.57; H18 2.02 -2.18 1.16; H19 1.32 -3.82 1.16; H20 1.30 -2.85 2.66; N21 -0.08 -2.19 1.18; C22 -1.14 -3.06 1.66; C23 -0.86 -3.94 2.87; H24 -1.71 -4.61 3.05; H25 -0.69 -3.34 3.78; H26 0.01 -4.59 2.71; N27 -2.45 -2.64 1.49; C28 -3.41 -2.86 2.57; H29 -4.36 -2.36 2.32; H30 -3.63 -3.93 2.76; H31 -3.04 -2.42 3.51; C32 -2.23 1.21 0.98; O33 -2.53 1.69 2.03; C34 -0.81 -0.28 2.91; O35 -1.29 -0.53 3.95; Ru(s) 0.75 0.42 -1.74; Ru(s) -0.43 -1.84 -0.88; Ru(s) -1.84 0.60 -0.79; Ru(s) 2.78 -0.07 0.11; Ru(s) 1.45 2.33 -0.01; Ru(s) -1.75 -4.03 -0.17; Ru(s) -3.03 -1.65 -0.22; Ru(s) -4.39 0.76 -0.16; H(l) -5.63 -1.51 0.90; H(l) -4.79 2.00 2.20; H(l) -4.53 -4.04 0.80"}}, "notes": ["In RPBE the reactant lies above the free molecule at this structure, so barriers and rates from that state mean little there."], "doubts": ["The barrier to getting through the layer from the gas has no estimate here, and may be what limits this step.", "Some of these results are doubtful; see the notes after them."], "notes_on_the_results": {"doubts": ["In rev-vdW-DF2 1 of 4 starts of Ru(Me-amd)2(CO)2* on the clean face didn't stay as they were. The lowest of those became Ru(Me-amd)(CO)2* + Me-amd*, 0.19 eV below the given state, which may be short-lived."]}, "run_times": ["a search for a fragment's layers with the learned potential PET-MAD (170 atoms): 4,888 s on 16 vCPUs (AMD EPYC).", "anneals by molecular dynamics, and relaxations with a learned potential, and not DFT (120 atoms): 128 s on one shared H100.", "relaxations with a learned potential, and not DFT (120 atoms): 1 s on one shared H100.", "rev-vdW-DF2 relaxation of a slab in our DFT code, 5 runs (120 atoms): 234 to 548 s each on 16 vCPUs (AMD EPYC, Intel Xeon).", "rev-vdW-DF2 single point on a slab in our DFT code, with a search for lower electronic states, 4 runs (120 to 155 atoms): 63 to 844 s each on 16 vCPUs (AMD EPYC).", "a search for a fragment's poses with the learned potential PET-MAD (135 atoms): 2,408 s on 16 vCPUs (AMD EPYC).", "a search for a step's saddles with the learned potential PET-MAD, 2 runs (135 to 155 atoms): 3,659 to 4,911 s each on 16 vCPUs (AMD EPYC, Intel Xeon).", "a search for a fragment's poses among spectators with the learned potential PET-MAD (155 atoms): 2,909 s on 16 vCPUs (Intel Xeon).", "rev-vdW-DF2 search for a saddle and its ends in our DFT code, with the learned potential PET-MAD choosing the steps (155 atoms): 1,820 s on 16 vCPUs (AMD EPYC).", "r²SCAN+rVV10 single point on a slab in our DFT code, with a search for lower electronic states, 2 runs (120 to 155 atoms): 257 to 585 s each on 16 vCPUs (AMD EPYC, Intel Xeon).", "optB88-vdW single point on a slab in our DFT code, with a search for lower electronic states, 2 runs (120 to 155 atoms): 86 to 94 s each on 16 vCPUs (AMD EPYC).", "RPBE single point on a slab in our DFT code, with a search for lower electronic states, 2 runs (120 to 155 atoms): 59 to 61 s each on 16 vCPUs (AMD EPYC).", "rev-vdW-DF2 force constants of an adsorbate by finite differences in our DFT code, 6 runs (155 atoms): 1,082 to 2,855 s each on 16 vCPUs (AMD EPYC, Intel Xeon)."]}